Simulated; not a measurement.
{"property": "adsorption energy", "adsorbate": "ClF3", "adsorbate_name": "chlorine trifluoride", "adsorbate_formula": "ClF3", "surface": "bare Rh(111)", "series": ["Adsorption of fluorinating gases on bare Rh(111), changing the gas", "Adsorption of the compounds MF3 on bare Rh(111), changing the central atom M", "Adsorption of ClF3 on the close-packed faces of bare metals, changing the metal"], "definition": "The energy of the slab with one adsorbate, less those of the relaxed clean slab and the free adsorbate, so that a negative one means binding. It has no zero-point, thermal or spin–orbit term.", "method": "Plane-wave PAW DFT, with a dipole correction and Gaussian smearing of 0.2 eV, extrapolated to none. r²SCAN+rVV10 relaxed the slabs at a cutoff of 570 eV with a shifted 2×2 mesh, and their energies are single points with a Γ-centred 3×3 mesh. rev-vdW-DF2 and vdW-DF2 each relaxed the lowest structure and its references again, with no search of its own (so a looser form may be lower in it) and with the slab scaled to its own lattice, at 510 eV (570 for vdW-DF2). The free adsorbate is in a box, at Γ with 0.01 eV of smearing. The DFT code's cutoffs are the middle of a smooth edge, and its single points have its search for lower electronic states. The slab's runs have no spin, though r²SCAN+rVV10 would lower the clean one's free energy at this smearing by 0.10 eV by making it magnetic, which is probably an artefact.", "slab": "The slab was cut from the bulk crystal, with 4 atomic layers. The lowest 2 are held at the bulk's places. Its cell has 64 Rh, and one adsorbate on one side, which is 1.01 per nm².", "search": "The learned potential PET-MAD with D3 and another learned potential proposed poses from 208 starts and 48 further moves. DFT took a few steps in 9 trials, and went on to relax 6. The search was for the whole molecule, and didn't look for its reactions, whose products may lie much lower. Starts were put in contact, so a barrier may lie between the gas and a structure here.", "known_errors": "Against 21 measured energies of atoms, CH₃, CO and NO on late transition metals, most at a higher coverage than ours, r²SCAN+rVV10 failed our check. It missed them by 0.55 eV on average (23% of their mean), always binding too strongly, and changes between like cases by 0.14 eV (38%). The other methods' errors in the energies were 20% in rev-vdW-DF2, 8% in vdW-DF2 and 8% in RPBE. For CO and NO alone r²SCAN+rVV10's error was 51%, and it put CO on another site on 4 of 5 metals where it is measured on top. None of those adsorbates had Cl or F. Against the RPA on its own structures, on Cu, Ru, Mo and TiN, r²SCAN+rVV10 bound molecules more strongly by 0.42 eV on average (44%, in 38 cases), and atoms and radicals by 0.45 eV (12%, in 17). rev-vdW-DF2 did so by 21% and 13%. In 70 random cases, two searches that were at least as thorough as this one differed by over 0.05 eV in five (by up to 1.2 eV, or about 50%), and in a sixth only one of them found a minimum with the molecule whole. So a lower structure is missed in a few per cent or more. In 25 cases, 1.3 to 2 times the area moved the energy by 0.02 eV on average (1%), and 0.19 at most. On ten metallic faces two more held layers moved CO's and O's energies by 0.06 eV on average (2%), and by 0.13 at most.", "outcome": "No start stayed whole when DFT relaxed it, even one that began with no bond to the surface, so there is no value for the whole adsorbate. The rest is for the lowest product of those starts or of the same at other sites, which needn't be the lowest that there is.", "energy_of_that_product_eV": {"r²SCAN+rVV10": -8.57, "rev-vdW-DF2": -7.48, "vdW-DF2": -7.59}, "agreement": "The 3 functionals agree on the sign. They span 1.09 eV, or 13% of r²SCAN+rVV10's value.", "in_r²SCAN+rVV10": {"geometry": {"about": "A bond here is a distance within 0.4 Å of the sum of two covalent radii, or 0.3 Å with H.", "binding": "It is split into Cl (bonded to the surface's Rh) and 3 × F (bonded to the surface's Rh). Within the adsorbate 3 Cl–F bonds opened.", "bonds_to_the_surface": {"adsorbate Cl (which had bonds to 3 F) to surface Rh": {"ang": [2.42, 2.42, 2.42], "bond_index_ICOBI": [0.27, 0.27, 0.27]}, "adsorbate F (which had bonds to 1 Cl) to surface Rh": {"ang": [2.12, 2.13, 2.17, 2.19, 2.2, 2.21, 2.25, 2.29], "bond_index_ICOBI": [0.22, 0.21, 0.18, 0.17, 0.17, 0.16, 0.14, 0.12]}}, "height_of_its_lowest_F_over_the_outermost_Rh_ang": 1.57, "largest_move_in_the_slab_but_for_H_ang": {"Rh": 0.07}, "shortest_distance_to_its_periodic_images_ang": 3.19}, "rVV10's_term_within_the_whole_eV": -0.43, "bader_charges_e": {"net_on_the_adsorbate's_atoms": -2.28, "at_its_closest_bonds_before_and_after": {"adsorbate Cl (which had bonds to 3 F)": [1.31, -0.39], "adsorbate F (which had bonds to 1 Cl)": [-0.47, -0.62], "surface Rh": [-0.06, 0.09]}}, "dipole_of_the_free_adsorbate_debye": 0.57, "work_function_clean_and_covered_eV": [5.23, 5.74], "d_band_centre_of_the_clean_site_from_the_fermi_level_eV": {"Rh": -1.91}, "structure": {"about": "In Å, from the slab's nearest atom, with z along the outward normal.", "cell_ang": [[10.714, 0.0, 0.0], [-5.357, 9.279, 0.0], [0.0, 0.0, 27.0]], "adsorbate": ["Cl -4.01 -0.75 1.82", "F -4.02 -5.31 1.54", "F -8.08 -3.09 1.55", "F -0.42 1.31 1.61"], "nearest_atoms_of_the_slab": ["Rh 0.00 0.00 0.00", "Rh -1.36 2.31 -0.01", "Rh -5.35 -4.62 -0.03", "Rh -9.39 -2.29 -0.02", "Rh -2.63 -4.62 -0.02", "Rh -8.03 -4.66 -0.02", "Rh -6.70 -2.30 -0.04", "Rh -3.96 -6.96 -0.05", "Rh -5.39 0.04 0.00", "Rh -2.67 0.01 -0.04", "Rh -4.00 -2.33 -0.02", "Rh -10.72 -4.64 -0.05", "Rh -8.02 0.02 -0.05", "Rh -1.30 -6.95 -0.05", "Rh -4.03 2.36 -0.04", "Rh -1.31 -2.33 -0.04"]}}, "as_the_other_functionals_relaxed_it": {"rev-vdW-DF2": {"lattice_longer_by_percent": 0.6, "bond_from_its_Cl_to_Rh_ang": 2.43}, "vdW-DF2": {"lattice_longer_by_percent": 4.3, "bond_from_its_Cl_to_Rh_ang": 2.54}}, "orbital_levels_from_the_vacuum_eV": {"about": "An empty level within 1.2 eV of the vacuum is left out.", "r²SCAN+rVV10": {"free_adsorbate": {"highest_filled": -8.42, "lowest_empty": -4.98}}}, "runs_below": "They are those on the slab with its adsorbate, and any that ran out of memory. The references' had like inputs, and are left out with their warnings. The first steps were stopped after six on purpose, which the DFT code can call a failure.", "run_times": ["relaxations with a learned potential, and not DFT (68 atoms): 34 s on one shared H100.", "search for poses with the learned potential PET-MAD-S 1.6.0 and D3 (68 atoms): 688 s on 16 vCPUs (Intel Xeon).", "r²SCAN+rVV10 first steps from several poses in the DFT code, 3 runs (68 atoms): 355 to 724 s each on 8 vCPUs (AMD EPYC, Intel Xeon).", "r²SCAN+rVV10 relaxation, 4 runs (68 atoms): 177 to 2,709 s each on 8 vCPUs (AMD EPYC, Intel Xeon).", "r²SCAN+rVV10 single point, 2 runs (68 atoms): 306 to 565 s each on 8 vCPUs (AMD EPYC).", "rev-vdW-DF2 relaxation (68 atoms): 98 s on 8 vCPUs (Intel Xeon).", "rev-vdW-DF2 single point (68 atoms): 92 s on 8 vCPUs (AMD EPYC).", "vdW-DF2 relaxation (68 atoms): 112 s on 8 vCPUs (AMD EPYC).", "vdW-DF2 single point (68 atoms): 374 s on 8 vCPUs (Intel Xeon)."]}